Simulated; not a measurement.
{"formula": "Ba2Pd5Pt5", "space_group": "Pmmm", "property": "plasma frequency and Fermi velocity", "method": {"name": "r²SCAN", "program": "The DFT code and BoltzTraP2 26.3.1", "known_error": "In our tests on 28 metals, its plasma frequencies missed the measured ones by 13% in the median and were mostly too high, most of all in the magnets Fe and FeSn, at 1.7 and 2.6 times the measured."}, "notes": ["BoltzTraP2 interpolated the bands from 7310 irreducible k-points. The sums over the Fermi surface are at 300 K, without spin–orbit coupling. The plasma frequency is Drude's, unscreened. All electrons are taken to have one mean free path λ, which isn't calculated. Correlations that make electrons heavier are left out."], "values": {"plasma_frequency_eV": 4.18, "rms_fermi_velocity_1e5_m_per_s": 4.42, "resistivity_times_mean_free_path_1e-16_ohm_m2": 13.1, "lowest_plasma_frequency_eV": 3.53, "highest_plasma_frequency_eV": 4.67, "resistivity_times_mean_free_path_along_best_axis_1e-16_ohm_m2": 9.4, "resistivity_times_mean_free_path_along_worst_axis_1e-16_ohm_m2": 19.4}, "structure": {"cell": {"a": 4.392, "b": 5.488, "c": 9.557}, "sites": [["Ba", "1a", 0, 0, 0], ["Ba", "1g", 0, 0.5, 0.5], ["Pd", "1d", 0.5, 0, 0.5], ["Pd", "2q", 0, 0, 0.3312], ["Pd", "2r", 0, 0.5, 0.1671], ["Pt", "1f", 0.5, 0.5, 0], ["Pt", "4v", 0.5, 0.2487, 0.2474]], "relaxed_in": "r²SCAN", "starting_structure": "a calculated one from the Alexandria database"}, "ground_state": {"method": "r²SCAN", "program": "dft", "energy_above_hull_meV_per_atom": 1, "magnetic_order": "none"}, "notes_on_the_results": {"notes": ["The plasma frequency is 4.67 eV along a, 4.25 along b and 3.53 along c, with a root mean square of 4.18. On their own k-mesh, these sums have 0.66 states per eV and atom at the Fermi level.", "The resistivity times λ is 9.40 × 10⁻¹⁶ Ω m² along a, 14.2 along b and 19.4 along c, with a harmonic mean of 13.1."]}, "run_times": {"this_property": ["r²SCAN single point with band energies, 24 runs (12 atoms, 180 k-points): from 12 s (bands at 72 k-points) to 57 s (bands at 731 k-points) on 16 vCPUs, summing to 11 min.", "BoltzTraP2, band interpolation and Boltzmann transport, 5 runs (12 atoms, 8 bands): from 4 s (72 irreducible k-points) to 46 s (2,716 irreducible k-points) on 4 vCPUs (AMD EPYC), summing to 70 s.", "BoltzTraP2, band interpolation and Boltzmann transport (12 atoms, 8 bands, 7,310 irreducible k-points): 2.9 min on 32 vCPUs (AMD EPYC).", "Together these used 4.7 vCPU-hours."]}}